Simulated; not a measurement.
{"material": "amorphous Si₆₁La₃₉ oxynitride with 20% N", "nominal_atomic_percent": {"La": 14.77, "N": 12.43, "O": 49.71, "Si": 23.1}, "how_its_cells_were_made": "The learned potential PET-MAD-S 1.6 cooled 6 melts of about 102 atoms (starting temperature 3700 to 4200 K) at 82 to 93 K/ps, with its pressure corrected to DFT's, to 45% of their starting temperature, and then to 300 K in a few ps. VASP, in r²SCAN+rVV10 without spin, then relaxed each glass's atoms and volume at 0 K. Springs kept the hot anions from pairing. So fast a quench leaves more disorder than a real glass has, and the composition may really crystallise or unmix.", "cells": 6, "density": {"method": "The volume that VASP's r²SCAN+rVV10 gave after the learned potential's quench.", "known_error": "It was 4% from the measured density (root mean square) in 45 oxide glasses and dense films.", "g_per_cm3": 4.37}, "thermal_conductivity": {"method": "Calculated by the harmonic theory of Allen and Feldman, in r²SCAN+rVV10 without spin, by our plane-wave PAW DFT code. That relaxed each cell's atoms again at its volume, to 0.003 eV/Å, and found its force constants by perturbation theory, at 500 eV and Γ. They were interpolated to 4×4×4 wavevectors, with the long-ranged forces of the Born charges. A mode's diffusivity sums its couplings to the others by the heat flux, and we gave that sum's delta function a Gaussian's standard deviation of 1.3 meV, which is four spacings of the lower half of the modes. The modes have Bose–Einstein statistics, and the structure is frozen at every temperature. Anharmonicity, the long free paths of sound waves, any electrons' heat and a film's interfaces are left out.", "known_error": "It usually reads low, and it failed its check on films. For about 55 bulk oxide glasses at room temperature, it gave a median 0.8 of the measured value, and 0.65 to 1.1 for eight in ten. About a quarter of those were measured as diffusivities, which we multiplied by our own heat capacities. For 19 oxide and nitride films the median was 0.8 too, but that range was 0.5 to 1.6, and it predicted the changes between one laboratory's films no better than assuming none. In–Zn and In–Ga–Zn oxides read 0.45 to 0.75, and no oxide of Hf or Zr could be checked. Other temperatures are nearly unchecked, and the cold values can be much lower still, as Si₃N₄'s was at 100 K.", "numerical_tests": "In tests on three to fourteen oxide cells each, other k-points, a higher cutoff or HSE06 moved the value at 300 K by under 2%. Twice the atoms moved Al₂O₃'s by 2%, and SiO₂'s by −1 ± 8%. VASP's force constants, with our own sum, agreed within 3% in two cells.", "cautions": ["Some of these results are doubtful; see the notes after them."], "at_300_k_w_per_m_k": 0.657, "its_standard_error_over_the_cells": 0.006, "by_cell_at_300_k_w_per_m_k": {"1": 0.63, "2": 0.657, "3": 0.673, "4": 0.658, "5": 0.653, "6": 0.671}, "thermal_diffusivity_at_300_k_mm2_per_s": 0.331, "by_temperature_w_per_m_k": {"100 K": 0.349, "150 K": 0.467, "200 K": 0.551, "250 K": 0.612, "300 K": 0.657, "400 K": 0.718, "500 K": 0.756, "600 K": 0.78}, "notes_on_the_results": {"cautions": ["In cell 4, some interpolated modes away from Γ are imaginary, and are left out."]}}, "minimum_thermal_conductivity": {"method": "Cahill and Pohl's formula, for comparison, with the speeds of sound from Voigt's averages of VASP's r²SCAN+rVV10 elastic constants. For those a learned potential proposed how the ions follow a strain.", "known_error": "For about 75 oxides and nitrides, the value at 300 K was a median 1.0 times the measured one, and 0.7 to 1.6 for eight in ten. Such cells' Young's moduli average about a fifth under the measured ones, so the speeds are probably a tenth low.", "longitudinal_and_transverse_speeds_km_per_s": [5.14, 2.72], "at_300_k_w_per_m_k": 0.91, "at_high_temperature_w_per_m_k": 1.0}, "thermodynamics": {"method": "Our harmonic sums over the same r²SCAN+rVV10 modes of our DFT code, at constant volume.", "known_error": "They weren't checked against measurements. They leave out anharmonicity, expansion, the glass transition and the configurational entropy.", "heat_capacity_j_per_g_k": {"100 K": 0.19, "150 K": 0.28, "200 K": 0.351, "250 K": 0.409, "300 K": 0.456, "400 K": 0.523, "500 K": 0.567, "600 K": 0.595}, "vibrational_entropy_at_300_k_j_per_k_and_mole_of_atoms": 17.8, "zero_point_energy_mev_per_atom": 86.1}, "vibrations": {"method": "Our sums over the same harmonic r²SCAN+rVV10 modes and Allen–Feldman diffusivities of our DFT code, with the cells pooled. A participation ratio is 1 where all atoms share a mode's energy equally.", "known_error": "They weren't checked against measurements. In four cells of various glasses, VASP's wavenumbers agreed within about 5 cm⁻¹ (root mean square). So small a cell describes the lowest band poorly, and overstates a localised mode's participation ratio.", "columns": ["per cent of the modes", "their mean diffusivity in mm²/s", "per cent of the conductivity at 300 K", "their mean participation ratio at Γ", "per cent of the infrared intensity at Γ, by the Born charges of every cell"], "by_wavenumber_per_cm": {"0 to 100": [9.5, 0.563, 23.8, 0.17, 1.4], "100 to 200": [16.0, 0.386, 26.7, 0.34, 6.6], "200 to 300": [13.7, 0.308, 16.9, 0.4, 6.8], "300 to 400": [11.7, 0.285, 11.9, 0.37, 5.9], "400 to 500": [11.7, 0.3, 10.9, 0.4, 10.1], "500 to 600": [7.5, 0.225, 4.5, 0.33, 5.9], "600 to 700": [4.3, 0.107, 1.0, 0.2, 3.5], "700 to 800": [4.7, 0.116, 0.9, 0.16, 6.9], "800 to 900": [6.4, 0.124, 1.0, 0.15, 17.0], "900 to 1000": [7.8, 0.176, 1.4, 0.17, 21.1], "1000 to 1100": [4.8, 0.193, 0.7, 0.12, 10.6], "1100 to 1200": [1.8, 0.127, 0.1, 0.05, 4.0], "1200 to 1300": [0.2, 0.027, 0.0, 0.02, 0.3]}}, "dielectric_response": {"method": "Perturbation theory in r²SCAN+rVV10 by our DFT code, on a shifted 2×2×2 mesh, with the ions' part from the harmonic modes at Γ. One soft mode can dominate that part in a cell, so these are medians over every cell.", "known_error": "These weren't themselves checked against measurements. In 356 oxide cells both constants were a median 2% above those of a method in VASP, whose static constant erred by about 25% against measured oxides. That one was 1.6 to 1.8 times too high for five of nine films with much La or Zr, and only 0.4 to 0.6 of the four highest measured constants, those of Nb₂O₅, SrTa₂O₆, LaLuO₃ and a bismuth borate.", "electronic_dielectric_constant": 3.44, "static_dielectric_constant": 15.1, "mean_born_charges_e": {"La": 4.02, "N": -2.38, "O": -2.07, "Si": 3.17}}, "run_times": ["r²SCAN+rVV10 relaxation, perturbation theory with a field and Allen–Feldman sums in our DFT code, 6 runs (98 to 103 atoms): 396 to 607 s each on 16 vCPUs (AMD EPYC)."]}